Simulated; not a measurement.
{"formula": "LiAsF6", "space_group": "R-3", "property": "point defect", "of": {"defect": "Si on As's site"}, "method": {"name": "r²SCAN supercell at one k-point, searched from several starting structures in PBEsol, corrected for its size, and set against HSE06's band edges", "program": "VASP 6.6.1, with our DFT code for the band edges and the permittivity, and pydefect 0.10.1 for the correction", "known_error": "Twenty-four acceptors' levels were 0.26 eV from measured ones on average, and mostly too deep, and localised holes were up to 0.8 eV too deep; formation energies were 0.5 eV off for Schottky and Frenkel pairs, nearly all in halides, and a like calculation of neutral oxygen vacancies was 0.8 eV off."}, "notes": ["Charges from +3 to −1 were calculated, in a supercell of 64 atoms whose images lie 9.9 Å apart. There, at one mean-value k-point, away from Γ, VASP relaxed 17 defect structures with PBEsol, and then, with r²SCAN, the best at each charge that the defect held. A relaxation stops, often at its first step in the second functional, once it is predicted to gain under 4 meV more in the first or 8 meV in the second, and that gain is counted. One that runs out of steps may have up to 50 meV left. The size correction (after Kumagai and Oba) uses a static permittivity of 4.9 to 5.4 by axis.", "The remaining notes are on the crystal's structure and ground state.", "The gap of a halide in r²SCAN is typically 25 to 35% too narrow, by our tests."], "caution": "Some of these results are doubtful; see the notes after them.", "values": {"host_band_gap_eV": 8.38, "stable_charges": [0, -1], "further_charges_may_be_stable": true, "transition_levels": [{"charges": "0/-1", "above_valence_band_eV": 4.14, "below_conduction_band_eV": 4.23, "kind": "hole localised at the defect"}], "formation_energy_with_fermi_level_at_valence_band_top_eV": {"0": 0.28, "-1": 4.42}, "formation_energy_with_fermi_level_in_mid_gap_eV": 0.24, "growth_for_these_energies": {"favours_the_defect": "most", "chemical_potentials_from_elements_at_0_K_eV": {"Si": -12.54, "As": -8.48}, "in_equilibrium_with": ["F₂ gas at 1000 K and 1 bar", "solid SiF₄ from the Materials Project", "solid Li₂SiF₆ from the Materials Project"]}, "unpaired_electrons": {"0": 1, "-1": 0}, "capture_of_a_carrier": {"charge_before": 0, "captures": "electron", "zero_phonon_line_eV": 4.23, "relaxation_energy_eV": 2.66, "mean_phonon_energy_meV": 69, "huang_rhys_factor": 38.7, "classical_barrier_to_nonradiative_capture_eV": 0.23, "emission_peak_if_radiative_eV": 1.57, "emission_width_at_300_K_eV": 1.08}}, "structure": {"cell": {"a": 4.943, "c": 13.069}, "sites": [["Li", "3a", 0, 0, 0], ["As", "3b", 0, 0, 0.5], ["F", "18f", 0.0289, 0.4009, 0.2435]], "relaxed_in": "r²SCAN", "starting_structure": "a calculated one from the Materials Project"}, "ground_state": {"method": "r²SCAN", "program": "our DFT code", "energy_above_hull_meV_per_atom": 0, "magnetic_order": "none"}, "repeats": [{"of": "the study of a defect", "report": ["With r²SCAN, our DFT code recomputed the charge states that are stable or nearly so, on VASP's structures, with its own PAW files and elemental energies. The conditions of growth, the permittivity and HSE06's shift of the band edges weren't recomputed. Our DFT code's orbitals weren't examined, so VASP's runs decide which states count, and which of them move with a band edge. VASP's values are in brackets. Counting from the valence-band top, it has (0/−1) at 4.12 eV (4.14 eV). The defect's formation energy in mid-gap is 0.21 eV (0.24 eV), and its emission peaks at 1.60 eV (1.57 eV). The band is 1.08 eV wide (1.08 eV) at 300 K, but that keeps the phonons' energy from VASP's forces. The light is that of the transition that was picked from VASP's levels, and its relaxation is 2.66 eV (2.66 eV).", "VASP finds no donor level, and the states that our DFT code repeated give none.", "The repeat doesn't remove any doubt that the notes give."], "run_times": {"this_calculation": ["Our DFT code, r²SCAN single point, 3 runs (64 atoms, 1 k-point): from 23 s (charged cell) to 26 s on 4 vCPUs (Intel Xeon), summing to 73 s.", "pydefect, finite-size charge corrections, 2 runs: 2 to 3 s each on 4 vCPUs (AMD EPYC).", "Our DFT code, r²SCAN single point with band energies, 2 runs (8 atoms, 6×6×6 k-mesh): 11 s (bands at 18 k-points) and 11 s (bands at 26 k-points) on 4 vCPUs (Intel Xeon).", "Together these used 6.7 vCPU-minutes."]}}], "notes_on_the_results": {"notes": ["Aligned by the mean electrostatic potential, HSE06's valence-band top lies 1.18 eV below r²SCAN's, and its conduction-band bottom 0.56 eV above r²SCAN's, whose gap is 6.64 eV with the supercell's settings. Unless it is said below, a deep level stays put while those edges move, so its depth changes by that edge's shift.", "At the level (0/−1) the hole is localised on a pair of F that were 2.39 Å apart. Its energy is taken from the orbital that it empties, in the distorted cell with that orbital filled, since r²SCAN would spread it out, and moves with the valence-band top from r²SCAN to HSE06. It isn't known whether the defect can turn positive, since no starting structure put a second hole into the first one's distortion.", "At a charge of −1, it has 6 F at 1.69 Å, where As had 6 F at 1.74 Å. At a charge of 0 the defect has the localised hole. It is shared by two F, which close from 2.39 to 1.95 Å and hold 51% and 47% of its orbital.", "At a charge of 0 the defect can capture an electron from the conduction-band bottom, which frees 4.23 eV. The atoms then move, by 2.9 amu^½ Å in mass-weighted distance, and give 2.66 eV to phonons, so the emission peaks at 1.57 eV. Of that relaxation, 0.71 eV is the correction for the cell's size, mostly for the ions' polarisation beyond it. The motion and its forces are only those within the cell. By the forces that set off that motion, the phonons' mean energy is 69 meV, and so the Huang–Rhys factor is 39. That makes the band 1.01 eV wide at half its height in the cold, and 1.08 eV at 300 K. The two states' parabolas cross 0.23 eV up, which is the classical barrier to capture without light. Any error in HSE06's gap passes into these energies. Stiff modes rule the phonons' mean energy, so the Huang–Rhys factor is a lower bound. The electron is taken from its band's edge, though by this method it first traps itself in this crystal, by 1.91 eV, which would lower the zero-phonon line by as much. In our tests in GaN, this method's emission peaks were 0.15 to 0.9 eV too low.", "These further numbers aren't settled. A state at a charge of +1 isn't counted, since this method can't put a further, loosely held hole on the same footing as the trapped first one. If it is counted, then by r²SCAN's own states, at +3, +2, +1, 0 and −1, without the trapped one, (+1/0) lies 0.96 eV above the valence-band top.", "By this method a hole also traps itself in the perfect crystal, by 1.85 eV, so no more than the rest of its depth binds it to the defect.", "F₂ is taken as no richer than at 1000 K and 1 bar, and all else is at 0 K. With the Fermi level less than 3.95 eV below the conduction-band bottom its energy is below zero, so it would form until it had pushed the Fermi level back.", "Only the nearest neighbours are listed, so longer bonds may be left out. HSE06 often makes so wide a gap too narrow, by a few tenths of an eV or, in the widest, by over 2 eV, so levels may lie further from one edge or both than is given, and one just inside the true gap may be missed. The edges' error also passes into the formation energies of charged states, and of those with a shallow or localised carrier."]}, "run_times": {"this_property": ["Our DFT code, r²SCAN single point (8 atoms, 100 k-points): 5 s on 4 vCPUs (Intel Xeon).", "Our DFT code, HSE06 single point with band energies (8 atoms, 4×4×4 k-mesh, bands at 2 k-points): 12 s on 16 vCPUs (Intel Xeon).", "Our DFT code, r²SCAN single point with band energies (8 atoms, 6×6×6 k-mesh, bands at 4 k-points): 7 s on 4 vCPUs (Intel Xeon).", "Our DFT code, r²SCAN DFPT Γ-point phonons, permittivity and Born charges with their ground state (8 atoms, 100 k-points, further k-points of its own for the field's response): 9 s on 16 vCPUs (AMD EPYC).", "pydefect, finite-size charge corrections, 26 runs: 1 to 3 s each on 4 vCPUs (AMD EPYC), summing to 67 s.", "Its runs, timed or not, include those on the perfect crystal, and any on an element, but not those behind its hull of competing phases."]}}